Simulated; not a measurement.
{"material": "amorphous SiO₂/largely crystalline HfO₂ with an oxide layer of 50% Mo and 50% Pm", "family": "dipole layers between amorphous silica and largely crystalline hafnia", "design": {"dopant": "Mo", "codopant": "Pm", "share": 50}, "added_cations_1e14_per_cm2": {"Mo": 3.63, "Pm": 3.63}, "method": "Learned potentials made this structure. NEP89 quenched the two films, and PET-MAD relaxed them, and then, with every mass set to 25 u, melted the middle of the stack at 5000 K, held it at 3200 K for 4.5 ps, cooled it to 1400 K in 9 ps and then to 100 K, and relaxed it. r²SCAN in our DFT code at 500 eV (PAW, Γ point, dipole correction) then relaxed it for up to 12 steps, towards 0.12 eV/Å. Atoms tagged 0 stayed where the potentials put them, and those tagged 2 moved as one body. The undoped stacks' and crystalline oxides' values were calculated beforehand in our DFT code, with the same PAW files. A threshold shift is the vacuum step of a blank, which is the same stack with a layer of HfO₂, less this stack's. The learned potential is poor for open 4f shells, so it melted La in place of Pm, and only the DFT relaxation tells the two apart. There Pm is trivalent, with its 4f electrons held in the core, so their levels are left out of the gap.", "check_against_measurements": "This method missed its check: for six elements, differences between mean shifts were 0.32 V off, where 0.25 was allowed and predicting no change gives 0.44. That supports a large change's direction, and not its size. The other quantities are unchecked. No measured shift was compared for Mo. No measured shift was compared for Pm.", "limits": "There is no silicon channel, gate metal or fixed charge, and the layer was put at the interface by hand. The potentials have no explicit long-range electrostatics. PET-MAD's energies favour large dipoles more than r²SCAN's do, so it probably exaggerates differences between layers. The slab's free faces can set its gap. The melt's height is fixed by an assumed volume for each oxide, which the added thickness mostly repeats.", "note": "This is one small glass. Its step scatters from glass to glass by 0.6 to 1.2 V, depending on the layer, so only the mean of many is a prediction. A state's shares are as our DFT code divides it among the atoms, and another division would give other shares.", "caution": "Some of these results are doubtful; see the notes after them.", "zero_of_the_shifts": "The blank only adds HfO₂ to HfO₂, which should shift nothing, yet its vacuum step lies 0.26 ± 0.05 V from that of the stack with no layer, for an unknown cause. So the zero of these shifts is unsure by about that much, and those from the blank were mostly more negative than the measured ones.", "threshold_shift_of_all_cells_V": {"mean": -0.366, "standard_error": 0.074, "cells": 124, "mean_from_the_stack_with_no_layer": -0.095}, "r2SCAN": {"vacuum_step_hafnia_less_silica_eV": -1.4, "slab_gap_eV": 2.172, "highest_filled_state_shares": {"Si": 0.0, "O": 0.94, "Hf": 0.06, "Mo": 0.0, "Pm": 0.0}, "lowest_empty_state_shares": {"Si": 0.0, "O": 0.38, "Hf": 0.03, "Mo": 0.58, "Pm": 0.0}, "threshold_shift_V": 0.239, "largest_force_left_eV_per_angstrom": 0.103, "dopants": {"Mo": {"effective_coordination_number": 4.0, "oxygen_bond_angstrom": 1.781, "share_of_its_oxygens_on_Si": 0.12, "share_of_its_oxygens_on_Hf": 0.44}, "Pm": {"effective_coordination_number": 4.98, "oxygen_bond_angstrom": 2.329, "share_of_its_oxygens_on_Si": 0.52, "share_of_its_oxygens_on_Hf": 0.43}}, "Si_O_Si_bridges": 43, "oxygens_on_one_Si": 10, "O_O_bonds": 0}, "structure_from_the_learned_potentials": {"cell_angstrom": [10.5, 10.5, 31.0], "elements": "Si Si O O Si O Si O Si Si O O O O O O Si O O Si O O Si O O O O O Si O O O O Si O O Si Si O O Si O Si Si O O Si Si O O O O O O Si O O O O O O O Si O O Si O Si Si O O Si O O O O O O Hf O Hf O O O Hf O O O O O O O Hf O O Hf O O O Hf O Hf Hf Hf Hf O Hf O Hf Hf O Hf O O O O O Hf O O Hf Hf O O Hf Hf O O O O O O O O O Hf Hf O O O Hf O Hf Hf O Mo O Pm Mo O O O O Pm O O O O O O O Mo Pm O O Mo O O Pm O", "tags": "01010000111000011101111001001111111001100001110001010110001110011110111022211112211121111122122211112122122121122121211221212111121112221121111211111111111111111111111111", "positions_angstrom": [[4.026, 0.804, 6.437], [7.62, 4.403, 11.465], [7.85, 9.579, 5.591], [7.727, 5.482, 10.218], [6.425, 9.243, 6.349], [7.815, 1.216, 8.805], [9.622, 6.257, 6.267], [5.628, 2.714, 9.085], [4.972, 7.844, 11.237], [2.981, 0.108, 13.576], [2.421, 5.67, 11.801], [0.784, 2.546, 5.746], [5.471, 4.987, 5.798], [0.204, 5.222, 5.566], [9.85, 6.064, 7.885], [6.122, 7.604, 10.097], [6.882, 2.012, 9.888], [1.992, 9.927, 9.844], [6.724, 6.075, 7.859], [6.478, 6.155, 9.46], [0.452, 4.231, 10.061], [3.341, 3.657, 10.407], [1.706, 3.226, 10.517], [9.876, 7.841, 5.92], [8.093, 5.905, 5.757], [5.368, 9.268, 12.002], [2.8, 4.302, 5.686], [1.184, 4.244, 7.759], [8.843, 6.4, 13.214], [6.123, 0.973, 10.866], [1.636, 6.323, 9.22], [1.865, 1.962, 9.522], [6.356, 0.846, 13.491], [4.557, 3.925, 9.37], [5.215, 5.264, 9.962], [3.598, 0.368, 7.971], [8.024, 10.09, 8.715], [2.204, 6.768, 10.688], [0.733, 3.057, 17.22], [4.524, 2.376, 6.281], [1.084, 0.961, 6.05], [5.212, 10.276, 5.965], [9.383, 9.387, 6.161], [8.989, 9.181, 11.635], [8.808, 4.951, 12.447], [3.997, 0.942, 12.576], [1.238, 4.073, 6.147], [2.177, 0.593, 8.76], [4.113, 4.438, 7.938], [3.749, 7.734, 16.469], [6.049, 7.687, 5.95], [3.539, 7.733, 10.491], [2.629, 0.649, 5.569], [8.278, 9.457, 10.203], [7.556, 0.03, 14.196], [6.734, 9.429, 7.951], [9.28, 9.691, 7.766], [1.032, 0.646, 7.637], [7.924, 2.948, 10.721], [1.402, 2.765, 12.008], [1.03, 7.81, 11.125], [10.432, 10.447, 5.468], [4.257, 4.004, 6.381], [8.389, 10.062, 12.866], [6.237, 4.188, 12.217], [1.399, 9.352, 11.222], [10.427, 10.017, 11.544], [0.467, 5.274, 8.779], [5.466, 0.396, 12.205], [8.982, 7.646, 12.111], [2.328, 9.58, 12.502], [6.55, 6.152, 6.264], [5.422, 9.867, 24.72], [7.888, 8.448, 23.377], [2.872, 9.991, 24.833], [2.038, 8.448, 19.265], [4.422, 2.746, 14.487], [9.992, 9.872, 20.459], [1.445, 3.224, 19.229], [10.395, 10.018, 24.876], [9.724, 1.444, 24.523], [4.657, 9.37, 18.173], [0.084, 4.747, 22.687], [2.18, 10.079, 17.155], [9.491, 4.782, 24.39], [8.585, 6.521, 21.98], [5.28, 8.422, 22.596], [2.576, 1.383, 19.138], [4.58, 5.518, 15.243], [4.63, 10.122, 20.546], [2.983, 6.648, 24.761], [7.912, 4.596, 23.206], [3.573, 1.416, 20.903], [0.487, 3.107, 24.67], [8.357, 6.474, 24.851], [6.643, 10.052, 23.15], [10.186, 6.358, 14.189], [6.465, 3.082, 16.436], [5.381, 5.164, 22.591], [0.994, 6.568, 19.298], [5.452, 1.392, 22.914], [3.326, 8.379, 20.839], [4.127, 8.33, 24.271], [1.817, 3.103, 23.144], [1.099, 10.336, 19.146], [2.64, 8.357, 22.857], [1.528, 10.054, 23.227], [1.697, 5.276, 15.697], [4.179, 1.144, 24.524], [8.842, 1.064, 20.241], [4.755, 0.758, 16.571], [9.549, 8.123, 24.428], [0.297, 6.534, 24.732], [2.065, 10.209, 21.17], [2.717, 4.896, 22.916], [8.513, 2.697, 21.26], [5.704, 1.834, 25.532], [5.224, 4.97, 20.369], [7.603, 0.557, 18.669], [8.574, 3.054, 25.232], [6.853, 6.422, 23.334], [8.975, 4.62, 21.182], [7.962, 0.964, 23.802], [0.215, 1.227, 22.875], [4.246, 5.031, 24.425], [3.701, 5.573, 17.003], [7.064, 7.896, 20.144], [4.621, 3.067, 20.429], [9.568, 7.209, 19.513], [3.403, 3.108, 24.594], [10.48, 4.64, 19.81], [4.308, 6.749, 20.481], [0.075, 8.364, 22.778], [5.475, 6.86, 24.708], [2.657, 1.239, 23.003], [1.61, 6.558, 23.163], [6.324, 9.584, 19.41], [7.502, 10.169, 21.195], [5.935, 4.387, 25.212], [9.506, 5.317, 16.788], [8.413, 10.022, 16.887], [1.667, 6.808, 21.145], [8.83, 8.28, 21.067], [6.764, 2.901, 24.292], [2.268, 5.094, 18.617], [3.729, 9.558, 16.661], [10.118, 10.129, 17.79], [10.473, 1.595, 13.269], [4.877, 2.526, 16.143], [6.964, 9.442, 15.21], [2.031, 2.919, 21.132], [9.261, 8.272, 16.044], [5.254, 5.562, 18.284], [5.59, 7.563, 14.537], [1.843, 0.98, 14.261], [8.646, 0.767, 15.159], [0.036, 1.736, 19.452], [3.7, 3.497, 17.115], [0.976, 7.17, 17.273], [1.265, 8.56, 14.906], [7.168, 8.657, 17.733], [0.262, 7.433, 15.646], [4.108, 4.57, 12.872], [7.232, 5.005, 20.125], [7.57, 6.646, 14.132], [0.244, 4.277, 16.047], [10.113, 3.436, 14.662], [4.986, 6.815, 12.473], [7.61, 6.414, 18.175], [3.852, 9.725, 14.691]]}, "structure_after_r2SCAN": {"cell_angstrom": [10.5, 10.5, 31.0], "elements": "Si Si O O Si O Si O Si Si O O O O O O Si O O Si O O Si O O O O O Si O O O O Si O O Si Si O O Si O Si Si O O Si Si O O O O O O Si O O O O O O O Si O O Si O Si Si O O Si O O O O O O Hf O Hf O O O Hf O O O O O O O Hf O O Hf O O O Hf O Hf Hf Hf Hf O Hf O Hf Hf O Hf O O O O O Hf O O Hf Hf O O Hf Hf O O O O O O O O O Hf Hf O O O Hf O Hf Hf O Mo O Pm Mo O O O O Pm O O O O O O O Mo Pm O O Mo O O Pm O", "tags": "01010000111000011101111001001111111001100001110001010110001110011110111022211112211121111122122211112122122121122121211221212111121112221121111211111111111111111111111111", "positions_angstrom": [[4.026, 0.804, 6.437], [7.584, 4.455, 11.455], [7.85, 9.579, 5.591], [7.697, 5.545, 10.224], [6.425, 9.243, 6.349], [7.815, 1.216, 8.805], [9.622, 6.257, 6.267], [5.628, 2.714, 9.085], [4.941, 7.927, 11.174], [2.943, 0.205, 13.473], [2.392, 5.723, 11.79], [0.784, 2.546, 5.746], [5.471, 4.987, 5.798], [0.204, 5.222, 5.566], [9.85, 6.064, 7.885], [6.083, 7.66, 10.04], [6.899, 2.041, 9.871], [1.921, 9.948, 9.839], [6.724, 6.075, 7.859], [6.45, 6.193, 9.446], [0.448, 4.238, 10.056], [3.342, 3.692, 10.451], [1.703, 3.222, 10.497], [9.876, 7.841, 5.92], [8.093, 5.905, 5.757], [5.322, 9.341, 11.982], [2.8, 4.302, 5.686], [1.184, 4.244, 7.759], [8.72, 6.5, 13.268], [6.146, 0.981, 10.827], [1.613, 6.347, 9.217], [1.942, 2.003, 9.468], [6.235, 0.995, 13.438], [4.55, 3.931, 9.379], [5.195, 5.291, 9.953], [3.598, 0.368, 7.971], [8.024, 10.09, 8.715], [2.167, 6.814, 10.676], [0.788, 3.458, 17.052], [4.524, 2.376, 6.281], [1.084, 0.961, 6.05], [5.212, 10.276, 5.965], [9.383, 9.387, 6.161], [8.968, 9.282, 11.661], [8.704, 5.067, 12.478], [3.917, 1.048, 12.437], [1.238, 4.073, 6.147], [2.177, 0.593, 8.76], [4.113, 4.438, 7.938], [3.902, 7.989, 16.365], [6.049, 7.687, 5.95], [3.498, 7.786, 10.458], [2.629, 0.649, 5.569], [8.309, 9.476, 10.2], [7.463, 0.196, 14.101], [6.734, 9.429, 7.951], [9.28, 9.691, 7.766], [1.032, 0.646, 7.637], [7.922, 3.003, 10.705], [1.297, 2.698, 11.936], [0.985, 7.846, 11.131], [10.432, 10.447, 5.468], [4.257, 4.004, 6.381], [8.321, 10.273, 12.776], [6.201, 4.188, 12.179], [1.372, 9.384, 11.234], [10.433, 10.076, 11.643], [0.467, 5.274, 8.779], [5.395, 0.485, 12.138], [8.908, 7.776, 12.212], [2.39, 9.585, 12.443], [6.55, 6.152, 6.264], [5.448, 10.311, 24.543], [7.914, 8.891, 23.2], [2.898, 10.434, 24.656], [2.062, 8.853, 19.127], [4.147, 2.967, 14.348], [10.041, 10.285, 20.278], [1.513, 3.61, 19.047], [10.421, 10.462, 24.699], [9.75, 1.888, 24.346], [4.692, 9.644, 18.121], [0.122, 5.162, 22.516], [2.267, 10.348, 16.983], [9.517, 5.225, 24.213], [8.682, 6.954, 21.87], [5.3, 8.86, 22.426], [2.638, 1.782, 18.958], [4.488, 5.748, 15.048], [4.705, 10.578, 20.415], [3.01, 7.092, 24.584], [7.938, 5.04, 23.029], [3.619, 1.841, 20.736], [0.514, 3.551, 24.493], [8.383, 6.917, 24.674], [6.67, 10.496, 22.973], [10.068, 6.416, 14.234], [6.428, 3.343, 16.008], [5.414, 5.591, 22.416], [1.04, 6.937, 19.156], [5.478, 1.835, 22.737], [3.374, 8.822, 20.662], [4.153, 8.774, 24.094], [1.843, 3.547, 22.967], [1.153, 10.737, 18.964], [2.666, 8.801, 22.68], [1.554, 10.497, 23.05], [1.591, 5.664, 15.605], [4.205, 1.588, 24.347], [8.893, 1.479, 20.048], [4.806, 1.032, 16.452], [9.575, 8.566, 24.251], [0.323, 6.977, 24.555], [2.117, 10.647, 20.997], [2.743, 5.339, 22.739], [8.583, 3.132, 21.057], [5.731, 2.278, 25.355], [5.276, 5.411, 20.178], [7.658, 0.917, 18.491], [8.6, 3.497, 25.055], [6.879, 6.866, 23.156], [9.038, 5.055, 21.015], [7.989, 1.407, 23.625], [0.236, 1.672, 22.697], [4.272, 5.475, 24.248], [3.768, 5.89, 16.868], [7.115, 8.293, 20.055], [4.645, 3.523, 20.249], [9.597, 7.558, 19.387], [3.429, 3.552, 24.418], [10.554, 5.028, 19.652], [4.328, 7.171, 20.292], [0.108, 8.818, 22.606], [5.502, 7.304, 24.531], [2.683, 1.683, 22.826], [1.636, 7.001, 22.986], [6.388, 9.966, 19.278], [7.561, 10.601, 21.037], [5.961, 4.83, 25.035], [9.411, 5.575, 16.748], [8.476, 10.295, 16.746], [1.697, 7.236, 20.988], [8.891, 8.698, 20.92], [6.79, 3.344, 24.115], [2.36, 5.488, 18.479], [3.833, 9.836, 16.555], [10.181, 10.492, 17.607], [10.42, 1.683, 13.284], [4.824, 2.798, 15.938], [6.913, 9.576, 15.092], [2.066, 3.332, 20.958], [9.333, 8.565, 15.891], [5.377, 5.952, 18.087], [5.51, 7.762, 14.391], [1.761, 0.995, 14.177], [8.555, 0.994, 15.019], [0.085, 2.133, 19.252], [3.79, 3.801, 17.034], [1.008, 7.561, 17.177], [1.313, 8.656, 14.662], [7.245, 8.984, 17.645], [0.308, 7.636, 15.533], [4.148, 4.757, 12.788], [7.292, 5.462, 19.98], [7.455, 6.76, 14.194], [0.146, 4.602, 15.882], [10.128, 3.587, 14.556], [5.005, 6.896, 12.404], [7.69, 6.812, 18.088], [3.907, 9.92, 14.582]]}, "notes_on_the_results": {"known_limit": "Where our DFT code holds a lanthanide's 4f shell in the core, it uses pslibrary's PAW files with an added f projector. That projector was set by agreement with VASP, so a repeat in VASP isn't wholly independent. "}, "run_times": ["melt and quench of 2 cells with the learned potential PET-MAD, 64 runs (170 atoms): 2,472 to 7,018 s each on 4 vCPUs (AMD EPYC, Intel Xeon).", "r²SCAN relaxation in our DFT code, 126 runs (170 atoms): 130 to 1,284 s each on 16 vCPUs (AMD EPYC, Intel Xeon).", "HSE06 single point in our DFT code, 4 runs (170 atoms): 498 to 1,972 s each on 16 vCPUs (AMD EPYC, Intel Xeon)."]}